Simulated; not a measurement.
{"title": "SiCl₂ leaving (*Si)₂(*SiCl)SiCl, with its neighbour's Cl, on Si(100)-(2×1), with one Cl on each dimer atom (doped with P)", "sort": "elimination of a divalent product", "process": "chemical etching, by neutral molecules or atoms in a vacuum, with no ions, light or solvent", "equation": "(*Si)₂(*SiCl)SiCl → the surface without it + SiCl₂(g)", "notation": "A star marks an atom that is bound to the rest of the solid, a dot a dangling bond, and (g) one molecule or atom in the gas.", "surface": "Si(100)-(2×1), with one Cl on each dimer atom. P took the place of one Si atom below the surface, two bonds from the reacting atom. The cell is neutral.", "series": [{"series": "A surface atom takes its neighbour's end group and leaves with two (the surface: Si(100)-(2×1), with one Cl on each dimer atom; the site: 1; the atom's end groups: Cl; the atom's bonds to the solid: 3; the group that moves: Cl)", "what_changes": "the dopant", "here": "P"}, {"series": "A surface atom takes its neighbour's end group and leaves with two (the surface: Si(100)-(2×1), with one X on each dimer atom; the site: 1; the atom's end groups: X; the atom's bonds to the solid: 3; the dopant: P; the group that moves: X)", "what_changes": "the halogen X", "here": "Cl"}], "method": {"slab": "The slab was cut from the bulk crystal, with 7 atomic layers and an H-capped back. The lowest 2 layers and their H are held. For this record DFT relaxed all but the 32 held atoms of the slab's 80 (Si₅₅PH₁₆Cl₈), in a periodic cell of 10.87 by 10.87 Å at 90° (1.18 nm²) that is 27.5 Å high. The cell's sides and the held atoms' places were set beforehand, with our DFT code, another plane-wave PAW code.", "dft": "Plane-wave PAW DFT in VASP 6.6.1, with a cutoff of 500 eV, a 2×2 mesh of k-points shifted from Γ by 0.5 and 0.5 of a step, Gaussian smearing of 0.01 eV and a dipole correction. Each gas is one molecule in a box, at the same cutoff. The PAW datasets are VASP's Cl_h, H_GW, P_h and Si, whose projectors are applied in real space on slabs. Structures were converged on r²SCAN+rVV10's own forces, to 0.03 eV/Å unless a doubt says otherwise, by our optimiser, in which a learned potential only chooses the next point. Each energy is then a single point from a fresh start, with its total moment held at a whole number. Where a closed shell on a slab had orbitals that polarise easily, or a narrow gap, a start with opposed moments was tried too, and a triplet if that won, if the gap was narrow or, in r²SCAN+rVV10, if one atom had filled and empty levels close together. A molecule with a small gap was tried at other total moments. Other methods began from r²SCAN+rVV10's moments, and on a slab kept an open shell's total. The lowest state is given, and that search can miss a lower one. The values in HSE06-D3(BJ), rev-vdW-DF2 and RPBE are such single points on r²SCAN+rVV10's structures, and not those methods' own minima or saddles. RPBE has no dispersion term, so can put a state that dispersion binds, as it does a large adsorbed molecule, far too high. Short launches in RPBE start each run, seed its spins, and print the charges of r²SCAN+rVV10's orbitals, which they then hold still. Their energies and forces, of which VASP can warn, aren't used. HSE06's exact exchange is on VASP's coarser grid (PRECFOCK = Fast), which by an estimate puts about 1% of such cases off by 0.02 to 0.05 eV, or over 10% of a small value.", "search": "Paths were searched with the potential PET-MAD (PET-MAD-S 1.6, learned from r²SCAN without spin), with D3(BJ) added. From 3 choices of reacting atoms it relaxed 95 poses with the bonds half made, tried to climb from 7 of them to saddles, and drove the bonds from 10 other starts, and found 5 paths, repeats included. The choices were of these sorts: directly; with the two other neighbours drawn together; with the giver drawn towards the vacancy. 3 of the lowest paths were then tried in DFT. The record gives the lowest, preferring those without side reactions. Each saddle has a negative curvature in DFT, and was followed down on both sides. A lower path, or another reaction altogether, may exist. Beside those counts, a second search from 23 new starts, with another learned potential, offered DFT one further path. The lowest product was also sought by a second search, from new starts.", "zero_point_terms": "They are harmonic, from the vibrations of 14 atoms at and around the reacting bonds, with all the others held. DFT's are from central differences of 0.03 Å, which soften the turning of an X–H, so that a free H₂'s or HF's reads up to about 200i cm⁻¹. "}, "known_errors": ["Against seven measured activation energies of eliminations from silanes, halodisilanes and germanes in the gas, r²SCAN+rVV10 with zero-point terms was off by 0.18 eV on average (8%), and missed our mark on the changes between like reactions (0.28 eV off, or about 100% of their mean size). On those molecules ωB97M-V (7%) and CCSD(T) (5%) met our marks. Taking SiF₂, SiCl₂, GeCl₂ or GeBr₂ out of a whole dimer on a perfect (100) terrace needed about twice the energy that their measured desorption temperatures imply (2.1 eV or 93% more, for an assumed prefactor of 10¹⁴ per second), which missed our mark, so a real face probably loses them by another route. These checks, and any counts of repeated searches, are from calculations in our DFT code, another code. The quickest 26 of 28 steps that were searched afresh in both codes had the same sort of outcome, though in one a search found only a part of the path. Their r²SCAN+rVV10 barriers and other energies differed by a mean 0.018 eV (under 2%), and by at most 0.05 eV but for two reaction energies (0.13 and 0.28 eV), whose searches probably found different products. The other 2 weren't compared.", "In a random 44 steps with a whole barrier, a harder search from another seed moved that by a mean 0.04 eV (3%), and lowered no highest saddle by over 0.05 eV, but in two it found only a barrier 0.3 or 0.5 eV (5 or 48%) higher. Of eight with a partial or stray path, it lowered one by 1.05 eV (75% of those barriers' mean). Of 11 with no barrier, it gave a saddle in one. ", "Energies are electronic ones, extrapolated to no smearing, with no zero-point, thermal or entropy terms and no spin–orbit coupling. They hold for this slab and coverage, and the slab's size wasn't varied for this case.", "One dopant atom in so small a slab is very heavy doping (about 2% of its Si atoms), with no depletion layer. Where its carrier leaves the band for the reacting site, the k-mesh is coarse: in our DFT code a finer one lowered two such barriers on B-doped Si by 0.09 eV (6%). "], "doubts": ["This takes an atom from a perfect terrace, and leaves its neighbour stranded beside the vacancy. On a real face that neighbour can move away, and atoms at steps and defects can leave first, which weren't calculated.", "Some of these results are doubtful; see the notes after them."], "reacting_bonds": {"mechanism_searched": "The reacting Si atom takes Cl from a neighbour to which it's bonded, and parts from all three of its neighbours.", "site_and_mechanism": "with the giver drawn towards the vacancy", "bonds_to_form": ["Si49–Cl76"], "bonds_to_break": ["Si52–Cl76", "Si49–Si41", "Si49–Si48", "Si49–Si52"], "pairs_that_the_search_drew_together": ["Si52–Si41", "Si52–Si48"]}, "outcome": "Two saddles were found on the path. After that the new bonds are made, but what leaves had to be dragged off, and fell back when it was let go, so the path's end is no minimum. The path's end lies 0.93 eV above saddle 2, so the whole step needs more than its barrier. The step's largest rise is from the surface before the step to the products apart.", "values": [{"quantity": "barrier, for a part of the step", "definition": "The energy of saddle 2 less that of the surface before the step. It's the path's largest rise from a minimum to a later saddle.", "eV": {"r²SCAN+rVV10": 3.77, "HSE06-D3(BJ)": 3.83, "rev-vdW-DF2": 3.38, "RPBE": 3.59}, "agreement": "The slab's 3 methods with dispersion span 0.45 eV, or 12% of r²SCAN+rVV10's value.", "zero_point_term_to_add_eV": {"r²SCAN+rVV10": -0.08}}, {"quantity": "largest rise", "definition": "Each method's own largest rise from one state to a later one, between the reactants and the products, among the states that it calculated. In r²SCAN+rVV10 it's from the surface before the step to the products apart.", "eV": {"r²SCAN+rVV10": 4.89, "HSE06-D3(BJ)": 5.04, "rev-vdW-DF2": 4.3, "RPBE": 3.59}, "agreement": "The slab's 3 methods with dispersion span 0.74 eV, or 15% of r²SCAN+rVV10's value.", "zero_point_term_to_add_eV": {"r²SCAN+rVV10": -0.12}}, {"quantity": "reaction energy", "definition": "The energy of the products apart less that of the surface before the step. It's negative where the step releases energy. The surface after is the lowest of 3 relaxed forms.", "eV": {"r²SCAN+rVV10": 4.89, "HSE06-D3(BJ)": 5.04, "rev-vdW-DF2": 4.3, "RPBE": 3.32}, "agreement": "The slab's 3 methods with dispersion agree on the sign, and span 0.74 eV, or 15% of r²SCAN+rVV10's value. RPBE, without dispersion, has the same sign as r²SCAN+rVV10.", "zero_point_term_to_add_eV": {"r²SCAN+rVV10": -0.12}}], "notes": ["Where two minima follow each other on the path, the saddle between them wasn't located. They can differ in conformation or in bonding.", "A separate search over sites and conformers found no product of this equation alone that lies more than 0.05 eV below this path's.", "No rate is given, since the barrier or the vibrations that were calculated don't support one.", "HSE06-D3(BJ)'s values, and any that build on them, are less sure for the surface before the step, where r²SCAN+rVV10's gap is under 0.3 eV, since exact exchange on so few k-points can open a false gap."], "states": {"about": "All of these are r²SCAN+rVV10's, unless a key names another method. An atom's number is its place in the cell, and a bonded neighbour is any atom within about 1.3 times the sum of the covalent radii, which at a saddle can be a mere contact. Energies count from the surface before the step, with any arriving gas far away. An imaginary wavenumber is from DFT's curvature along a direction that the optimiser's model gave, so its size is roughly a lower limit. An atom's moment is that within its Voronoi cell. A slab's gap and edges are those of the whole thin slab at its k-points, surface states and underside included, so they aren't the material's own. Those points omit Γ, so they can overstate even the slab's gap, and serve only to compare states. Where a molecule has no bound empty level, its LUMO is a state of its box. The dipole is the whole cell's, and is positive where its positive end is on top. Bader's charges are left out where their basins were doubtful, and on a slab with covalent bonds between like atoms, where their signs can mislead. Hirshfeld's are on another scale, and are usually several times smaller. ", "in_order": [{"state": "the surface before the step", "is": "a minimum", "energy_eV": 0.0, "lengths_Å": {"Si49–Cl76": 3.68, "Si52–Cl76": 2.06, "Si49–Si41": 2.36, "Si49–Si48": 2.34, "Si49–Si52": 2.4, "Si52–Si41": 3.77, "Si52–Si48": 3.78}, "bonded_neighbours_Å": {"Si41": "P37 2.31, Si50 2.36, Si49 2.36, Si34 2.37", "Si48": "Si49 2.34, Si36 2.34, Si56 2.35, Si33 2.36", "Si49": "Cl73 2.06, Si48 2.34, Si41 2.36, Si52 2.40", "Si52": "Cl76 2.06, Si43 2.34, Si44 2.36, Si49 2.40", "Cl76": "Si52 2.06"}, "hirshfeld_charges_e": {"Si41": 0.03, "Si48": -0.02, "Si49": 0.09, "Si52": 0.09, "Cl76": -0.08}, "moments_muB": {"cell": 1.0}, "gap_eV": {"r²SCAN+rVV10": 0.0, "HSE06-D3(BJ)": 0.0}, "dipole_e_Å": -0.63}, {"state": "the path's start", "is": "a minimum", "energy_eV": 0.0, "lengths_Å": {"Si49–Cl76": 3.68, "Si52–Cl76": 2.06, "Si49–Si41": 2.36, "Si49–Si48": 2.34, "Si49–Si52": 2.4, "Si52–Si41": 3.76, "Si52–Si48": 3.77}}, {"state": "saddle 1", "is": "a saddle", "energy_eV": 1.61, "lengths_Å": {"Si49–Cl76": 2.35, "Si52–Cl76": 2.74, "Si49–Si41": 2.43, "Si49–Si48": 2.35, "Si49–Si52": 2.39, "Si52–Si41": 3.65, "Si52–Si48": 3.78}, "angles_deg": {"Si52–Cl76–Si49": 55, "Si41–Si49–Cl76": 158, "Si48–Si49–Cl76": 98, "Si52–Si49–Cl76": 71}, "bonded_neighbours_Å": {"Si41": "P37 2.33, Si50 2.37, Si34 2.39, Si49 2.43", "Si48": "Si36 2.35, Si49 2.35, Si56 2.36, Si33 2.37", "Si49": "Cl73 2.11, Cl76 2.35, Si48 2.35, Si52 2.39, Si41 2.43", "Si52": "Si43 2.35, Si44 2.35, Si49 2.39", "Cl76": "Si49 2.35"}, "hirshfeld_charges_e": {"Si41": 0.01, "Si48": -0.01, "Si49": 0.1, "Si52": 0.03, "Cl76": -0.14}, "moments_muB": {"cell": 1.0, "Si52": 0.61}, "gap_eV": {"r²SCAN+rVV10": 0.97, "HSE06-D3(BJ)": 1.34}, "dipole_e_Å": -0.87}, {"state": "intermediate 1", "is": "a minimum", "energy_eV": 1.49, "lengths_Å": {"Si49–Cl76": 2.1, "Si52–Cl76": 3.17, "Si49–Si41": 2.38, "Si49–Si48": 2.36, "Si49–Si52": 2.47, "Si52–Si41": 3.64, "Si52–Si48": 3.65}}, {"state": "saddle 2", "is": "a saddle", "energy_eV": 3.77, "lengths_Å": {"Si49–Cl76": 2.04, "Si52–Cl76": 3.58, "Si49–Si41": 3.56, "Si49–Si48": 2.36, "Si49–Si52": 3.13, "Si52–Si41": 2.75, "Si52–Si48": 3.39}, "angles_deg": {"Si52–Cl76–Si49": 61, "Si41–Si49–Cl76": 122, "Si48–Si49–Cl76": 130, "Si52–Si49–Cl76": 85}, "bonded_neighbours_Å": {"Si41": "P37 2.29, Si50 2.39, Si34 2.47, Si52 2.75", "Si48": "Si49 2.36, Si56 2.37, Si33 2.39, Si36 2.39", "Si49": "Cl76 2.04, Cl73 2.07, Si48 2.36", "Si52": "Si44 2.44, Si43 2.50, Si41 2.75", "Cl76": "Si49 2.04"}, "hirshfeld_charges_e": {"Si41": 0.0, "Si48": -0.01, "Si49": 0.19, "Si52": 0.01, "Cl76": -0.07}, "moments_muB": {"cell": 1.0, "Si49": 0.5}, "gap_eV": {"r²SCAN+rVV10": 0.67, "HSE06-D3(BJ)": 0.99}, "dipole_e_Å": -0.65}, {"state": "intermediate 2", "is": "a minimum", "energy_eV": 3.69, "lengths_Å": {"Si49–Cl76": 2.05, "Si52–Cl76": 3.49, "Si49–Si41": 3.62, "Si49–Si48": 2.39, "Si49–Si52": 3.73, "Si52–Si41": 2.96, "Si52–Si48": 3.68}}, {"state": "the path's end", "is": "no minimum, but the point to which the atoms were dragged", "energy_eV": 4.71, "lengths_Å": {"Si49–Cl76": 2.08, "Si52–Cl76": 6.6, "Si49–Si41": 5.86, "Si49–Si48": 5.48, "Si49–Si52": 5.45, "Si52–Si41": 3.01, "Si52–Si48": 3.58}}, {"state": "the surface after the step", "is": "a minimum", "lengths_Å": {"Si52–Si41": 3.01, "Si52–Si48": 3.57}, "bonded_neighbours_Å": {"Si41": "P37 2.30, Si50 2.40, Si34 2.48", "Si48": "Si36 2.33, Si33 2.35, Si56 2.36", "Si52": "Si44 2.43, Si43 2.46"}, "hirshfeld_charges_e": {"Si41": 0.02, "Si48": 0.0, "Si52": 0.04}, "moments_muB": {"cell": 1.0, "Si48": 0.53}, "gap_eV": {"r²SCAN+rVV10": 0.51, "HSE06-D3(BJ)": 0.79}, "band_edges_from_the_vacuum_eV": {"r²SCAN+rVV10": {"highest_filled": -5.59, "lowest_empty": -5.08}, "HSE06-D3(BJ)": {"highest_filled": -5.78, "lowest_empty": -5.0}}, "dipole_e_Å": -0.7}, {"state": "the leaving gas", "is": "a molecule of SiCl₂", "lengths_Å": {"Si49–Cl76": 2.08}, "bonded_neighbours_Å": {"Si49": "Cl76 2.08, Cl73 2.08", "Cl76": "Si49 2.08"}, "hirshfeld_charges_e": {"Si49": 0.26, "Cl76": -0.13}, "homo_lumo_gap_eV": {"r²SCAN+rVV10": 3.3, "HSE06-D3(BJ)": 4.11}}]}, "structures": {"about": "Positions in Å of the reacting groups and the atoms that hold them, with the vacuum along +z. The minima and saddles are r²SCAN+rVV10's. The slab is periodic in its plane, so two bonded atoms may be printed a cell apart.", "the path's start": "Si33 0.01 5.43 12.45; Si34 2.73 8.15 12.43; Si36 2.72 2.71 12.23; P37 5.44 5.43 12.18; Si41 4.18 6.70 13.64; Si43 4.01 1.41 13.70; Si44 6.71 4.16 13.63; Si48 1.42 4.00 13.70; Si49 3.23 4.92 14.85; Si50 5.97 7.65 14.85; Si52 4.93 3.22 14.85; Si56 0.51 2.20 14.91; Cl73 2.77 5.50 16.77; Cl76 5.53 2.77 16.76", "saddle 1": "Si33 0.03 5.43 12.49; Si34 2.74 8.13 12.47; Si36 2.73 2.72 12.30; P37 5.45 5.44 12.19; Si41 4.12 6.62 13.69; Si43 4.03 1.44 13.79; Si44 6.72 4.14 13.64; Si48 1.42 4.00 13.77; Si49 3.17 4.86 15.09; Si50 5.93 7.62 14.85; Si52 4.95 3.28 14.92; Si56 0.46 2.19 14.95; Cl73 2.46 6.40 16.34; Cl76 3.03 3.34 16.87", "saddle 2": "Si33 -0.01 5.44 12.51; Si34 2.76 8.03 12.52; Si36 2.70 2.81 12.32; P37 5.53 5.45 12.09; Si41 4.16 6.35 13.68; Si43 4.04 1.66 13.83; Si44 6.64 4.17 13.64; Si48 1.30 3.98 13.87; Si49 1.81 4.93 15.96; Si50 5.90 7.53 14.82; Si52 4.54 3.89 14.84; Si56 0.35 2.08 14.91; Cl73 2.53 6.87 16.04; Cl76 2.40 4.04 17.70", "the surface after the step": "Si33 -0.02 5.44 12.45; Si34 2.76 8.04 12.52; Si36 2.72 2.78 12.26; P37 5.47 5.43 12.15; Si41 4.08 6.34 13.74; Si43 4.08 1.63 13.77; Si44 6.65 4.14 13.65; Si48 1.39 4.05 13.70; Si50 5.85 7.52 14.84; Si52 4.69 3.67 15.00; Si56 0.51 2.23 14.92"}, "notes_on_the_results": {"doubts": ["In the surface before the step and the path's start the slab has no gap over its k-points, as where a carrier spreads through it, so its total moment is only the one that was imposed. "]}, "run_times": ["r²SCAN+rVV10 relaxation in VASP, with the learned potential PET-MAD choosing the steps (80 atoms): 880 s on 16 vCPUs (Intel Xeon).", "r²SCAN+rVV10 single point in VASP, after a rough start in RPBE, 12 runs (77 to 80 atoms): 449 to 1,735 s each on 32 vCPUs (AMD EPYC, Intel Xeon).", "search for the step's paths with the learned potential PET-MAD and D3(BJ) (80 atoms): 2,573 s on 16 vCPUs (AMD EPYC).", "starts for a second search with the learned potential PET-MAD and D3(BJ) (80 atoms): 191 s on 8 vCPUs (AMD EPYC).", "searches for saddles and their ends with a learned potential, and not DFT (80 atoms): 104 s on one shared H100.", "single points on a second search's paths with the learned potential PET-MAD and D3(BJ) (80 atoms): 52 s on 4 vCPUs (AMD EPYC).", "r²SCAN+rVV10 relaxation in VASP, with the learned potential PET-MAD choosing the steps, 5 runs (77 to 80 atoms): 534 to 2,187 s each on 32 vCPUs (AMD EPYC, Intel Xeon).", "r²SCAN+rVV10 search for saddles and their ends in VASP, with the learned potential PET-MAD choosing the steps (80 atoms): 87,472 s on 32 vCPUs (AMD EPYC).", "search for the lowest product with the learned potential PET-MAD and D3(BJ) (80 atoms): 104 s on 16 vCPUs (AMD EPYC).", "first guesses at the step's saddles with the learned potential PET-MAD and D3(BJ) (80 atoms): 180 s on 16 vCPUs (AMD EPYC).", "relaxations with a learned potential, and not DFT (77 atoms): 9 s on one shared H100.", "checks of the proposed structures with the learned potential PET-MAD and D3(BJ) (80 atoms): 33 s on 8 vCPUs (Intel Xeon).", "r²SCAN+rVV10 relaxation of a molecule in VASP, with the learned potential PET-MAD choosing the steps (3 atoms): 94 s on 8 vCPUs (Intel Xeon).", "r²SCAN+rVV10 single point of a molecule in VASP, after a rough start in RPBE (3 atoms): 138 s on 8 vCPUs (Intel Xeon).", "rev-vdW-DF2 single point of a molecule in VASP, after a rough start in RPBE (3 atoms): 141 s on 8 vCPUs (AMD EPYC).", "RPBE single point of a molecule in VASP, after a rough start in RPBE (3 atoms): 56 s on 8 vCPUs (AMD EPYC).", "HSE06-D3(BJ) single point of a molecule in VASP, after a rough start in RPBE (3 atoms): 45 s on 8 vCPUs (AMD EPYC).", "rev-vdW-DF2 single point in VASP, after a rough start in RPBE, 4 runs (77 to 80 atoms): 324 to 378 s each on 32 vCPUs (AMD EPYC).", "RPBE single point in VASP, after a rough start in RPBE, 4 runs (77 to 80 atoms): 246 to 440 s each on 32 vCPUs (AMD EPYC, Intel Xeon).", "HSE06-D3(BJ) single point in VASP, after a rough start in RPBE, 4 runs (77 to 80 atoms): 1,202 to 4,189 s each on 32 vCPUs (AMD EPYC).", "r²SCAN+rVV10 force constants by finite differences in VASP, 4 runs (77 to 80 atoms): 7,768 to 20,692 s each on 32 vCPUs (AMD EPYC, Intel Xeon).", "r²SCAN+rVV10 force constants by finite differences in VASP (3 atoms): 436 s on 8 vCPUs (AMD EPYC)."]}